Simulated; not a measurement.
{"formula": "PdPtF6", "space_group": "P2_1/c", "property": "orbital make-up of the electronic states", "method": {"name": "r²SCAN, with Löwdin's projections of the states", "program": "our DFT code", "known_error": "In our tests on 61 crystals, our DFT code and VASP agreed within 0.05 eV on a centre and 1 point on a share nine times in ten, but another choice of orbitals often changes a share by 10 to 60% of itself, and typically moves a centre by 0.1 eV, or by 0.3 for an early metal's d and 0.7 for a metal's p."}, "notes": ["Our DFT code projects the states on free atoms' orbitals, made orthogonal by Löwdin's method, and our own script averages over energy, so counts and shares are approximate.", "A shell's centre is the mean energy of the middle 80% of its filled states, over all its element's atoms, and its marks are the means around their 10% and 90% points. Its count includes its share of the bonds, so a formally empty shell has one too.", "What a shell has below the lowest energy that is counted, as in the 2s bands of N, O and F, is left out, so its count can be short.", "Energies are from the valence-band top, and states are counted down to −12 eV. A shell may have gaps between its marks, so its centre is a mean and needn't be a level. Weight in a distant band can pull a mark far out, and the centre too.", "The shares of the highest filled and the lowest empty state are means over any states that are degenerate with them. Those within 0.3 eV can differ, since a flatter band nearby can outweigh that state.", "The rest of the states lies in shells that aren't named, such as most elements' outer s, or in no orbital, as between the atoms. Most metals' empty p shells aren't projected on, so their neighbours' counts and shares take in part of that weight.", "These states are calculated without spin–orbit coupling, which would split Pt 5d.", "The remaining notes are on the crystal's structure and ground state.", "r²SCAN can choose the wrong magnetic order, or give one to a crystal that really has none."], "caution": "The crystal's structure or ground state is in some doubt; see the notes after the results.", "values": {"filled_shells": {"Pd 4d": {"electrons_per_atom": 8.2, "centre_eV": -1.76, "lower_mark_eV": -5.2, "upper_mark_eV": -0.4}, "Pt 5d": {"electrons_per_atom": 7.4, "centre_eV": -3.61, "lower_mark_eV": -7.2, "upper_mark_eV": -0.5}, "F 2p": {"electrons_per_atom": 5.5, "centre_eV": -4.13, "lower_mark_eV": -6.6, "upper_mark_eV": -1.6}}, "shares_within_0.3_eV_of_the_valence_band_top_percent": {"F 2p": 41, "Pd 4d": 31, "Pt 5d": 26, "the rest": 3}, "shares_within_0.3_eV_of_the_conduction_band_bottom_percent": {"Pd 4d": 54, "F 2p": 20, "Pt 5d": 20, "the rest": 6}, "shares_of_the_highest_filled_state_percent": {"F 2p": 44, "Pt 5d": 29, "Pd 4d": 25, "the rest": 2}, "shares_of_the_lowest_empty_state_percent": {"Pd 4d": 51, "Pt 5d": 24, "F 2p": 19, "the rest": 6}, "other_spins_edge_below_the_valence_band_top_eV": 0.18, "other_spins_edge_above_the_conduction_band_bottom_eV": 0.9, "top_and_bottom_have_opposite_spins": true}, "structure": {"cell": {"a": 5.101, "b": 5.581, "c": 9.1, "beta": 123.21}, "sites": [["Pd", "2a", 0, 0, 0], ["Pt", "2d", 0.5, 0, 0.5], ["F", "4e", 0.1112, 0.165, 0.4284], ["F", "4e", 0.2836, 0.6931, 0.4306], ["F", "4e", 0.4106, 0.0458, 0.2642]], "relaxed_in": "r²SCAN", "starting_structure": "a calculated one from the Alexandria database"}, "ground_state": {"method": "r²SCAN", "program": "our DFT code", "energy_above_hull_meV_per_atom": 11, "magnetic_order": "ferromagnetic"}, "notes_on_the_results": {"notes": ["The remaining notes are on the crystal's structure and ground state.", "The crystal lies 11 meV per atom above another structure of this formula, a measured one (COD 1538920) in space group R-3.", "Without a U, the gap in r²SCAN of a compound with moments on an open d shell can be several times too narrow."]}, "run_times": {"this_property": ["Our DFT code, r²SCAN single point with density of states (16 atoms, 100 k-points, 880-point k-mesh for the density of states, spin-polarised): 61 s on 16 vCPUs (AMD EPYC)."]}}